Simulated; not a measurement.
{"formula": "SrAgAsO4", "space_group": "Cmcm", "property": "point defect", "of": {"defect": "Mo on As's site"}, "method": {"name": "HSE06 supercell at one k-point, with the atoms held where r²SCAN left them after a search in PBEsol, and corrected for its size", "program": "VASP 6.6.1, with our DFT code for the band gap and the permittivities, and pydefect 0.10.1 for the correction"}, "notes": ["Charges from +1 to −1 were calculated, in a supercell of 84 atoms whose images lie 9.7 Å apart. There, at one mean-value k-point, away from Γ, VASP relaxed eleven defect structures with PBEsol, and then, with r²SCAN, the best at each charge that the defect held. A relaxation stops, often at its first step in the second functional, once it is predicted to gain under 4 meV more in the first or 8 meV in the second, and that gain is counted. One that runs out of steps may have up to 50 meV left. The size correction (after Kumagai and Oba) uses a static permittivity of 7.4 to 13.7 by axis.", "VASP then ran HSE06 on four of the defect's structures and on the perfect cell, with the atoms held. Those are the states that were stable in r²SCAN or might become so, with any other spin that lay lowest in PBEsol but that neither of the two could hold, and the hybrid hasn't tested any other charge. The valence-band top is the perfect cell's highest level, moved by r²SCAN's step from its k-point to the true top, and the gap of 3.1 eV is HSE06's by our DFT code.", "Where Mo has a partly filled d or f shell, its levels are less sure, since its structures and spins come from semilocal functionals, and a hybrid too can misplace such a shell.", "Only the nearest neighbours are listed, so longer bonds may be left out.", "The remaining notes are on the crystal's structure and ground state.", "r²SCAN puts Cu's and Ag's filled d levels too high, so such a compound's gap is typically 0.8 to 1.5 eV too narrow, and can close."], "caution": "Some of these results are doubtful; see the notes after them.", "values": {"host_band_gap_eV": 3.12, "stable_charges": [1, 0], "further_charges_may_be_stable": true, "transition_levels": [{"charges": "+1/0", "above_valence_band_eV": null, "below_conduction_band_eV": null}]}, "structure": {"cell": {"a": 6.1, "b": 9.677, "c": 7.206}, "sites": [["Ag", "4c", 0, 0.3146, 0.25], ["Sr", "4a", 0, 0, 0], ["As", "4c", 0, 0.647, 0.25], ["O", "8f", 0, 0.2521, 0.5593], ["O", "8g", 0.2231, 0.541, 0.25]], "relaxed_in": "r²SCAN", "starting_structure": "a calculated one, made by putting other elements into a structure from the Materials Project or the Crystallography Open Database and relaxing it with the learned potential PET-OMat"}, "ground_state": {"method": "r²SCAN", "program": "our DFT code", "energy_above_hull_meV_per_atom": 37, "magnetic_order": "none"}, "notes_on_the_results": {"notes": ["As the Fermi level rises through the gap, the defect's charge goes from +1 to 0. (+1/0) isn't settled: at a charge of 0, the study in r²SCAN, with self-interaction taken out, traps its electron, and the hybrid binds it less than that study does, and by under 0.6 eV if at all, on a structure from that study. It isn't known whether the defect can turn negative.", "Counting from the valence-band top, the study from r²SCAN's energies, in the same gap, has (+1/0) at 2.60 eV. That study's energy at a charge of 0 isn't plain r²SCAN's, whose self-interaction tends to spread a carrier. The trapped electron's energy is taken from its orbital, as calculated in the same structure without that carrier.", "At a charge of +1, it has 4 O at 1.77 to 1.79 Å, where As had 4 O at 1.69 Å.", "At a charge of +1, HSE06 leaves a force of 1.2 eV/Å, net of any in the perfect cell, on an atom, so that state might gain up to some tenths of an eV by relaxing. With self-interaction taken out, the study in r²SCAN traps an electron 0.52 eV from the conduction-band bottom, at a charge of 0. Methods can differ by half an eV or more on such a carrier, even on one structure.", "These further numbers aren't settled. A state at a charge of 0 isn't counted, since a carrier is bound less than in r²SCAN with its self-interaction taken out. If it is counted, then by HSE06's own states, at +1, 0 and −1, (+1/0) lies 0.15 eV below the conduction-band bottom.", "No starting structure put a second electron into the first one's distortion, so a state with two may lie lower than any here, which would deepen its level or add one.", "HSE06 often makes so wide a gap too narrow, by a few tenths of an eV or, in the widest, by over 2 eV, so levels may lie further from one edge or both than is given, and one just inside the true gap may be missed."], "on_the_method": {"known_error": "Twenty donors' levels were 0.13 eV from measured ones on average, but the eight deeper than 0.1 eV were 0.3 off and the worst 1.2."}}, "run_times": {"this_property": ["Our DFT code, r²SCAN single point (14 atoms, 48 k-points): 7 s on 4 vCPUs (Intel Xeon).", "Our DFT code, HSE06 single point with band energies (14 atoms, 48 k-points, bands at 3 k-points): 52 s on 16 vCPUs (AMD EPYC).", "Our DFT code, r²SCAN single point with band energies (14 atoms, 90 k-points, bands at 4 k-points): 12 s on 4 vCPUs (Intel Xeon).", "Our DFT code, r²SCAN DFPT Γ-point phonons, permittivity and Born charges with their ground state (14 atoms, 72 k-points, further k-points of its own for the field's response): 6.0 min on 4 vCPUs (AMD EPYC 7R43).", "pydefect, finite-size charge corrections, 17 runs: 2 to 5 s each on 4 vCPUs, summing to 53 s.", "Its runs, timed or not, include those on the perfect crystal, and the semilocal search for the defect's structures."]}}